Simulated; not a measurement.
{"formula": "Ba2Pt3CuSb4", "space_group": "P-4m2", "property": "electric field gradients and quadrupole couplings", "method": {"name": "r²SCAN", "program": "dft", "known_error": "These runs use's own PAW data, which differ from the ground state's."}, "notes": ["The gradients are for atoms at rest. Vzz is the tensor's principal value of largest size. A coupling is the size of eQVzz/h, for the isotope's tabulated quadrupole moment Q (Stone, IAEA, INDC(NDS)-0833, 2021). A site's number counts its element's sites in the structure's order.", "Spin–orbit coupling is left out, which can move the gradients at and beside Pt and Sb. In our tests it moved some heavy elements' by next to nothing, and Bi's in Bi₂Se₃ by over half."], "caution": "Some of these results are doubtful; see the notes after them.", "structure": {"cell": {"a": 4.764, "c": 10.669}, "sites": [["Ba", "2g", 0, 0.5, 0.2425], ["Pt", "1a", 0, 0, 0], ["Pt", "2g", 0, 0.5, 0.6197], ["Cu", "1b", 0.5, 0.5, 0], ["Sb", "1c", 0.5, 0.5, 0.5], ["Sb", "1d", 0, 0, 0.5], ["Sb", "2g", 0, 0.5, 0.8757]], "relaxed_in": "r²SCAN", "starting_structure": "a calculated one from the Alexandria database"}, "values": {"sites": {"Ba": {"Vzz_1e21_V_per_m2": -2.6, "asymmetry": 0.69, "isotope": "137Ba", "quadrupole_coupling_size_MHz": 14.8, "highest_NQR_line_MHz": 7.99}, "Pt1": {"Vzz_1e21_V_per_m2": -2.99, "asymmetry": 0.0, "Vzz_axis": "along c"}, "Pt2": {"Vzz_1e21_V_per_m2": -5.73, "asymmetry": 0.15, "Vzz_axis": "along c (towards a neighbouring Sb)"}, "Cu": {"Vzz_1e21_V_per_m2": -0.52, "asymmetry": 0.0, "isotope": "63Cu", "quadrupole_coupling_size_MHz": 2.77, "highest_NQR_line_MHz": 1.39}, "Sb1": {"Vzz_1e21_V_per_m2": -19.0, "asymmetry": 0.0, "isotope": "121Sb", "quadrupole_coupling_size_MHz": 249, "highest_NQR_line_MHz": 74.8}, "Sb2": {"Vzz_1e21_V_per_m2": -18.0, "asymmetry": 0.0, "isotope": "121Sb", "quadrupole_coupling_size_MHz": 236, "highest_NQR_line_MHz": 70.9}, "Sb3": {"Vzz_1e21_V_per_m2": -6.73, "asymmetry": 0.35, "isotope": "121Sb", "quadrupole_coupling_size_MHz": 88.4, "highest_NQR_line_MHz": 25.9}}}, "ground_state": {"method": "r²SCAN", "program": "dft", "energy_above_hull_meV_per_atom": 8, "magnetic_order": "none"}, "notes_on_the_results": {"notes": ["By Löwdin's projections in the DFT code, Pt1's d orbitals hold 9.15 electrons, and dxy + dx²−y² − (dxz + dyz)/2 − dz² is −0.01, with z along the axis of Vzz; Pt2's d orbitals hold 9.07 electrons, and dxy + dx²−y² − (dxz + dyz)/2 − dz² is −0.07, with z along the axis of Vzz. These counts move charge from anions to cations, so they compare only between sites with like neighbours, and to about 0.03 electron. A positive imbalance makes Vzz more positive, but uneven p orbitals, which aren't counted, often outweigh it.", "The gradient at Pt1 and Pt2 is what is left of large parts that cancel.", "At Ba, Cu, Sb1, Sb2 and Sb3, a coarser mesh of k-points may change the gradient by up to a quarter, or by 0.04 × 10²¹ V/m² where it is small.", "We haven't compared a gradient at Pt1 and Pt2 with measurement, so the known error doesn't cover it."]}, "run_times": {"this_property": ["r²SCAN single point with electric field gradients (10 atoms, 1,620 k-points): 3.6 min on 4 vCPUs (Intel Xeon).", "r²SCAN single point with electric field gradients on a coarser k-mesh as a check (10 atoms, 768 k-points): 1.7 min on 4 vCPUs (Intel Xeon).", "r²SCAN single point (10 atoms, 384 k-points): 65 s on 4 vCPUs (AMD EPYC).", "Together these used 26 vCPU-minutes."]}}